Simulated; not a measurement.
{"material": "amorphous Si₉₅Al₅ oxide", "nominal_atomic_percent": {"Al": 1.68, "O": 66.39, "Si": 31.93}, "how_its_cells_were_made": "The learned potential PET-MAD-S 1.6 cooled 6 melts of about 101 atoms (starting temperature 4400 to 4500 K) at 96 to 99 K/ps, with its pressure corrected to DFT's, to 45% of their starting temperature, and then to 300 K in a few ps. VASP, in r²SCAN+rVV10 without spin, then relaxed each glass's atoms and volume at 0 K. Springs kept the hot anions from pairing. So fast a quench leaves more disorder than a real glass has, and the composition may really crystallise or unmix.", "cell": "Number 6 of 6. One cell's values scatter about the glass's.", "atoms_in_the_cell": {"Al": 2, "O": 67, "Si": 32}, "structure": {"method": "A learned potential's quench, last relaxed in r²SCAN+rVV10 by our DFT code.", "cubic_cell_side_angstrom": 11.485, "positions_angstrom": {"Al": [[8.13, 11.45, 4.84], [2.86, 1.59, 11.42]], "O": [[1.58, 1.5, 4.55], [5.81, 3.57, 4.38], [6.45, 11.07, 4.6], [7.05, 6.28, 6.77], [5.07, 9.07, 8.55], [1.73, 7.32, 3.24], [6.58, 8.64, 1.82], [7.07, 7.48, 9.64], [8.37, 10.67, 1.77], [5.79, 2.0, 8.91], [7.68, 3.18, 2.49], [6.56, 3.03, 11.14], [4.59, 1.26, 11.24], [1.57, 9.38, 0.87], [10.97, 8.25, 4.37], [9.54, 1.59, 1.44], [1.79, 10.8, 3.07], [7.85, 9.8, 9.34], [3.14, 5.24, 2.39], [2.64, 7.11, 0.71], [3.34, 3.32, 5.29], [5.31, 3.84, 1.85], [2.75, 8.74, 10.01], [9.12, 0.65, 8.8], [7.78, 3.78, 7.22], [6.37, 5.72, 11.45], [4.82, 10.38, 2.64], [2.34, 1.97, 9.79], [3.83, 0.21, 4.56], [0.58, 9.11, 7.38], [5.22, 4.43, 6.75], [8.34, 0.68, 6.39], [9.75, 4.55, 5.69], [2.72, 2.78, 1.28], [8.33, 7.6, 4.85], [3.79, 0.62, 7.96], [9.13, 10.08, 4.59], [11.06, 10.89, 1.69], [1.82, 0.41, 0.6], [9.81, 5.06, 8.3], [1.27, 7.02, 5.79], [8.51, 8.61, 0.11], [1.39, 11.41, 8.33], [4.16, 4.45, 11.39], [9.7, 7.51, 9.6], [4.54, 6.84, 9.69], [4.27, 7.7, 2.69], [4.29, 9.11, 0.5], [7.26, 8.84, 6.98], [0.69, 3.75, 5.29], [1.69, 10.7, 5.73], [10.82, 11.45, 6.83], [5.39, 1.86, 6.31], [6.34, 5.06, 8.99], [0.36, 6.73, 8.23], [7.07, 0.49, 10.6], [9.12, 8.28, 2.56], [5.58, 1.41, 2.9], [9.55, 11.14, 11.06], [11.29, 5.71, 3.91], [10.09, 2.51, 7.34], [2.87, 7.69, 7.71], [6.24, 11.21, 7.76], [1.86, 2.24, 7.15], [10.23, 3.38, 3.35], [8.69, 1.27, 3.87], [9.48, 7.38, 7.09]], "Si": [[2.93, 6.86, 2.29], [9.39, 3.95, 7.15], [8.41, 11.37, 9.96], [0.57, 7.07, 4.33], [3.57, 4.07, 1.39], [8.02, 7.51, 6.41], [4.9, 3.27, 5.68], [0.74, 10.69, 7.04], [2.33, 1.25, 8.37], [1.2, 10.81, 1.55], [1.87, 2.7, 5.6], [9.08, 2.35, 2.82], [3.81, 8.1, 8.96], [6.03, 6.3, 9.95], [8.11, 9.07, 1.61], [5.21, 0.02, 3.72], [9.6, 0.95, 7.27], [5.75, 4.26, 0.24], [6.18, 2.89, 2.98], [10.24, 6.63, 8.31], [6.61, 4.87, 7.41], [9.66, 11.48, 1.17], [2.78, 8.63, 0.13], [5.01, 8.96, 1.95], [6.49, 9.68, 8.1], [5.92, 1.65, 10.49], [2.22, 0.03, 4.44], [10.86, 4.29, 4.53], [1.3, 7.67, 7.27], [8.38, 8.28, 10.07], [9.41, 8.6, 4.12], [5.3, 1.05, 7.7]]}}, "density": {"method": "The volume that VASP's r²SCAN+rVV10 gave after the learned potential's quench.", "known_error": "It was 4% from the measured density (root mean square) in 45 oxide glasses and dense films.", "g_per_cm3": 2.22}, "thermal_conductivity": {"method": "Calculated by the harmonic theory of Allen and Feldman, in r²SCAN+rVV10 without spin, by our plane-wave PAW DFT code. That relaxed the cell's atoms again at its volume, to 0.003 eV/Å, and found its force constants by perturbation theory, at 500 eV and Γ. They were interpolated to 4×4×4 wavevectors, with the long-ranged forces of the Born charges. A mode's diffusivity sums its couplings to the others by the heat flux, and we gave that sum's delta function a Gaussian's standard deviation of 1.5 meV, which is four spacings of the lower half of the modes. The modes have Bose–Einstein statistics, and the structure is frozen at every temperature. Anharmonicity, the long free paths of sound waves, any electrons' heat and a film's interfaces are left out.", "known_error": "It usually reads low, and it failed its check on films. For about 55 bulk oxide glasses at room temperature, it gave a median 0.8 of the measured value, and 0.65 to 1.1 for eight in ten. About a quarter of those were measured as diffusivities, which we multiplied by our own heat capacities. For 19 oxide and nitride films the median was 0.8 too, but that range was 0.5 to 1.6, and it predicted the changes between one laboratory's films no better than assuming none. In–Zn and In–Ga–Zn oxides read 0.45 to 0.75, and no oxide of Hf or Zr could be checked. Other temperatures are nearly unchecked, and the cold values can be much lower still, as Si₃N₄'s was at 100 K.", "at_300_k_w_per_m_k": 0.988, "along_x_y_and_z_at_300_k_w_per_m_k": [1.07, 0.946, 0.95], "by_temperature_w_per_m_k": {"100 K": 0.494, "150 K": 0.689, "200 K": 0.823, "250 K": 0.918, "300 K": 0.988, "400 K": 1.08, "500 K": 1.15, "600 K": 1.19}}, "dielectric_response": {"method": "Perturbation theory in r²SCAN+rVV10 by our DFT code, on a shifted 2×2×2 mesh, with the ions' part from the harmonic modes at Γ. One soft mode can dominate that part in a cell.", "known_error": "These weren't themselves checked against measurements. In 356 oxide cells both constants were a median 2% above those of a method in VASP, whose static constant erred by about 25% against measured oxides. That one was 1.6 to 1.8 times too high for five of nine films with much La or Zr, and only 0.4 to 0.6 of the four highest measured constants, those of Nb₂O₅, SrTa₂O₆, LaLuO₃ and a bismuth borate.", "electronic_dielectric_constant": 2.15, "static_dielectric_constant": 3.94, "mean_born_charges_e": {"Al": 2.66, "O": -1.61, "Si": 3.21}}, "run_times": ["r²SCAN+rVV10 relaxation, perturbation theory with a field and Allen–Feldman sums in our DFT code (101 atoms): 411 s on 16 vCPUs (AMD EPYC)."]}